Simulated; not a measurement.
{"material": "Mg₀.₁₂₅Cd₀.₀₆₂₅Zn₀.₈₁₂₅O/Mg₀.₀₆₂₅Zn₀.₉₃₇₅O on Mg₀.₀₆₂₅Zn₀.₉₃₇₅O(0001)", "family": "junctions of wurtzite nitrides and oxides", "design": {"substrate": "Mg0.0625Zn0.9375O", "face": "0001", "first": "Mg0.125Cd0.0625Zn0.8125O", "second": "Mg0.0625Zn0.9375O"}, "junction": "Mg₀.₁₂₅Cd₀.₀₆₂₅Zn₀.₈₁₂₅O/Mg₀.₀₆₂₅Zn₀.₉₃₇₅O on Mg₀.₀₆₂₅Zn₀.₉₃₇₅O(0001)", "substrate": "Mg0.0625Zn0.9375O", "face": "0001", "method": "VASP. Each layer is strained to the substrate's lattice and relaxed in r²SCAN+rVV10. Its band edges are HSE06's, plus the shift that spin–orbit coupling gives the valence edge in r²SCAN. A superlattice of the two, relaxed in r²SCAN, lines them up. An alloy's conduction edge is the centre of its lowest unfolded valley.", "check_against_measurements": {"summary": "Against ten measured wurtzite junctions, all with GaN or ZnO as one side, changes in the barrier for holes were worse than predicting none. That comes from ScAlN on GaN, which missed a second-hand value (Jin et al., 2020, as quoted by Lonergan et al., 2026) by 0.79 eV. Our DFT code gives the same barrier within 0.01, and the cause is unchecked. Scandium was left out of these rules after that was seen. The other nine missed by 0.07 on average, where their measured barriers average only 0.11 and none is over 0.25, so they miss the bar too. Of four barriers for electrons, two came out at about half the measured value, and one at over twice it. Larger barriers are unchecked, and the gaps weren't scored.", "properties": {"barrier for electrons": {"bar": "missed, with only four measured junctions against the six needed, which were 0.18 eV off on barriers that average 0.33", "least_change_taken_as_resolved": "0.35 eV"}, "barrier for holes": {"bar": "missed, with an error in a change of 0.25 eV, or 0.09 without one junction with scandium, where predicting no change has 0.17 and the bar is half of that", "least_change_taken_as_resolved": "0.35 eV"}}, "failed": {"barrier for holes, counting one junction with scandium, which was then left out of the family": "an error in a change of 0.25 eV, against a bar of 0.09 and 0.17 for predicting no change"}}, "limits": "The atoms are at rest and the interfaces abrupt. Each layer is taken as coherent and uniform, whether or not it could be grown so. This method's gaps are mostly too small, by up to about 0.3 eV in cubic III–V compounds, 0.5 in cubic II–VI ones and 0.9 in ZnO, so it can close a narrow gap that is really open. On this polar face the layers' polarisation gives them fields. The barriers are the steps at the interfaces, without those. An alloy's small cell can split its top valence bands without any strain, which lifts its valence edge. The small cell also mixes the valleys, so the conduction edge can lie 0.3 eV above the cell's lowest level, and is then uncertain by about 0.1. The line-up is the mean over two cuts of the alloy's cell, of which the first is shown.", "definition": "A barrier is the step in energy that a carrier meets in passing from the first layer into the second, as the mean of the superlattice's two interfaces. For electrons it is the second layer's conduction edge less the first's, and for holes the first layer's valence edge less the second's.", "barriers_eV": {"HSE06": {"electrons": 0.085, "holes": -0.001}, "HSE06 with spin–orbit coupling": {"electrons": 0.085, "holes": -0.013}}, "alignment_as_calculated": "of type II, with electrons in the first layer and holes in the second, whose edges lie 2.52 eV apart, though its smaller barrier is near enough to zero for the method's error to change the type", "fields_along_0001_in_the_superlattices_layers_MV_per_cm": [-0.9, 1.0], "first_layer": {"material": "Mg0.125Cd0.0625Zn0.8125O", "cell": "one special quasirandom structure of 32 atoms", "unstrained_a_by_Vegards_law_A": 3.252, "mean_strain_in_plane_percent": -0.71, "strain_along_growth_axis_percent": 0.53, "mean_tensile_stress_in_plane_GPa": -1.7, "mean_bond_lengths_A": {"Cd–O": 2.152, "Mg–O": 1.956, "Zn–O": 1.97}, "band_gap_eV": {"HSE06": 2.544, "HSE06 with spin–orbit coupling": 2.533}, "HSE06_valleys_above_conduction_edge_eV": {"Γ": [0.0], "U": [4.66, 4.67, 4.66], "M": [5.18, 5.19, 5.15], "K": [6.4]}, "r2SCAN_splitting_of_top_two_valence_bands_by_strain_and_the_cells_low_symmetry_eV": 0.035, "structure_before_relaxing": {"cell_A": [[6.458, 0.0, 0.0], [-3.229, 5.593, 0.0], [0.0, 0.0, 10.547]], "symbols": ["Mg", "O", "Zn", "O", "Zn", "O", "Zn", "O", "Zn", "O", "Mg", "O", "Zn", "O", "Zn", "O", "Zn", "O", "Zn", "O", "Zn", "O", "Zn", "O", "Zn", "O", "Zn", "O", "Cd", "O", "Zn", "O"], "positions_A": [[0.0, 1.864, 1.318], [0.0, 1.864, 3.296], [1.614, 0.932, 3.955], [1.614, 0.932, 0.659], [0.0, 1.864, 6.592], [0.0, 1.864, 8.569], [1.614, 0.932, 9.228], [1.614, 0.932, 5.933], [-1.614, 4.661, 1.318], [-1.614, 4.661, 3.296], [0.0, 3.729, 3.955], [0.0, 3.729, 0.659], [-1.614, 4.661, 6.592], [-1.614, 4.661, 8.569], [0.0, 3.729, 9.228], [0.0, 3.729, 5.933], [3.229, 1.864, 1.318], [3.229, 1.864, 3.296], [4.844, 0.932, 3.955], [4.844, 0.932, 0.659], [3.229, 1.864, 6.592], [3.229, 1.864, 8.569], [4.844, 0.932, 9.228], [4.844, 0.932, 5.933], [1.614, 4.661, 1.318], [1.614, 4.661, 3.296], [3.229, 3.729, 3.955], [3.229, 3.729, 0.659], [1.614, 4.661, 6.592], [1.614, 4.661, 8.569], [3.229, 3.729, 9.228], [3.229, 3.729, 5.933]]}, "structure_after_relaxing": {"cell_A": [[6.458, 0.0, 0.0], [-3.229, 5.593, 0.0], [0.0, 0.0, 10.558]], "symbols": ["Mg", "O", "Zn", "O", "Zn", "O", "Zn", "O", "Zn", "O", "Mg", "O", "Zn", "O", "Zn", "O", "Zn", "O", "Zn", "O", "Zn", "O", "Zn", "O", "Zn", "O", "Zn", "O", "Cd", "O", "Zn", "O"], "positions_A": [[0.005, 1.843, 1.312], [0.018, 1.873, 3.264], [1.594, 0.934, 3.975], [1.601, 0.934, 0.628], [-0.003, 1.882, 6.604], [-0.007, 1.867, 8.59], [1.622, 0.924, 9.21], [1.61, 0.934, 5.963], [-1.614, 4.686, 1.321], [-1.602, 4.682, 3.286], [-0.008, 3.724, 3.905], [-0.017, 3.706, 0.717], [-1.604, 4.65, 6.583], [-1.613, 4.648, 8.572], [-0.035, 3.713, 9.307], [-0.094, 3.672, 5.849], [3.206, 1.843, 1.32], [3.208, 1.85, 3.286], [4.859, 0.948, 3.895], [4.842, 0.947, 0.698], [3.236, 1.869, 6.57], [3.234, 1.866, 8.563], [4.833, 0.964, 9.288], [4.854, 1.06, 5.855], [1.607, 4.664, 1.298], [1.607, 4.661, 3.291], [3.242, 3.731, 3.882], [3.239, 3.718, 0.703], [1.626, 4.664, 6.667], [1.614, 4.654, 8.831], [3.264, 3.704, 9.292], [3.343, 3.669, 5.844]]}}, "second_layer": {"material": "Mg0.0625Zn0.9375O", "cell": "one special quasirandom structure of 32 atoms", "unstrained_a_by_Vegards_law_A": 3.229, "mean_strain_in_plane_percent": 0.0, "strain_along_growth_axis_percent": -0.12, "mean_tensile_stress_in_plane_GPa": -0.2, "mean_bond_lengths_A": {"Mg–O": 1.957, "Zn–O": 1.97}, "band_gap_eV": {"HSE06": 2.628, "HSE06 with spin–orbit coupling": 2.606}, "HSE06_valleys_above_conduction_edge_eV": {"Γ": [0.0], "U": [4.74, 4.74, 4.74], "M": [5.28, 5.28, 5.28], "K": [6.7]}, "r2SCAN_splitting_of_top_two_valence_bands_by_strain_and_the_cells_low_symmetry_eV": 0.035, "structure_before_relaxing": {"cell_A": [[6.458, 0.0, 0.0], [-3.229, 5.593, 0.0], [0.0, 0.0, 10.426]], "symbols": ["Mg", "O", "Zn", "O", "Zn", "O", "Zn", "O", "Zn", "O", "Zn", "O", "Zn", "O", "Zn", "O", "Zn", "O", "Zn", "O", "Zn", "O", "Zn", "O", "Zn", "O", "Zn", "O", "Zn", "O", "Zn", "O"], "positions_A": [[0.0, 1.864, 1.303], [0.0, 1.864, 3.258], [1.614, 0.932, 3.91], [1.614, 0.932, 0.652], [0.0, 1.864, 6.516], [0.0, 1.864, 8.471], [1.614, 0.932, 9.123], [1.614, 0.932, 5.865], [-1.614, 4.661, 1.303], [-1.614, 4.661, 3.258], [0.0, 3.729, 3.91], [0.0, 3.729, 0.652], [-1.614, 4.661, 6.516], [-1.614, 4.661, 8.471], [0.0, 3.729, 9.123], [0.0, 3.729, 5.865], [3.229, 1.864, 1.303], [3.229, 1.864, 3.258], [4.844, 0.932, 3.91], [4.844, 0.932, 0.652], [3.229, 1.864, 6.516], [3.229, 1.864, 8.471], [4.844, 0.932, 9.123], [4.844, 0.932, 5.865], [1.614, 4.661, 1.303], [1.614, 4.661, 3.258], [3.229, 3.729, 3.91], [3.229, 3.729, 0.652], [1.614, 4.661, 6.516], [1.614, 4.661, 8.471], [3.229, 3.729, 9.123], [3.229, 3.729, 5.865]]}, "structure_after_relaxing": {"cell_A": [[6.458, 0.0, 0.0], [-3.229, 5.593, 0.0], [0.0, 0.0, 10.413]], "symbols": ["Mg", "O", "Zn", "O", "Zn", "O", "Zn", "O", "Zn", "O", "Zn", "O", "Zn", "O", "Zn", "O", "Zn", "O", "Zn", "O", "Zn", "O", "Zn", "O", "Zn", "O", "Zn", "O", "Zn", "O", "Zn", "O"], "positions_A": [[0.0, 1.864, 1.276], [-0.0, 1.864, 3.242], [1.607, 0.936, 3.896], [1.608, 0.936, 0.664], [0.0, 1.864, 6.508], [0.0, 1.864, 8.485], [1.622, 0.928, 9.102], [1.612, 0.933, 5.871], [-1.606, 4.666, 1.288], [-1.612, 4.662, 3.267], [-0.0, 3.72, 3.896], [0.0, 3.72, 0.664], [-1.615, 4.66, 6.495], [-1.616, 4.66, 8.47], [-0.0, 3.737, 9.102], [0.0, 3.726, 5.871], [3.229, 1.854, 1.288], [3.229, 1.862, 3.267], [4.851, 0.936, 3.896], [4.851, 0.936, 0.664], [3.229, 1.865, 6.495], [3.229, 1.866, 8.47], [4.836, 0.928, 9.102], [4.846, 0.933, 5.871], [1.606, 4.666, 1.288], [1.612, 4.662, 3.267], [3.229, 3.729, 3.889], [3.229, 3.729, 0.668], [1.615, 4.66, 6.495], [1.616, 4.66, 8.47], [3.229, 3.729, 9.105], [3.229, 3.729, 5.866]]}}, "superlattice_before_relaxing": {"cell_A": [[6.458, 0.0, 0.0], [-3.229, 5.593, 0.0], [0.0, 0.0, 31.456]], "symbols": ["Mg", "O", "Zn", "O", "Zn", "O", "Zn", "O", "Zn", "O", "Mg", "O", "Zn", "O", "Zn", "O", "Zn", "O", "Zn", "O", "Zn", "O", "Zn", "O", "Zn", "O", "Zn", "O", "Cd", "O", "Zn", "O", "Mg", "O", "Zn", "O", "Zn", "O", "Mg", "O", "Zn", "O", "Zn", "O", "Zn", "O", "Zn", "O", "Mg", "O", "Zn", "O", "Zn", "O", "Zn", "O", "Zn", "O", "Zn", "O", "Zn", "O", "Zn", "O", "Zn", "O", "Zn", "O", "Zn", "O", "Zn", "O", "Zn", "O", "Zn", "O", "Zn", "O", "Zn", "O", "Mg", "O", "Zn", "O", "Zn", "O", "Zn", "O", "Zn", "O", "Zn", "O", "Zn", "O", "Zn", "O"], "positions_A": [[0.005, 1.843, 1.312], [0.018, 1.873, 3.264], [1.594, 0.934, 3.975], [1.601, 0.934, 0.628], [-0.003, 1.882, 6.604], [-0.007, 1.867, 8.59], [1.622, 0.924, 9.21], [1.61, 0.934, 5.963], [-1.614, 4.686, 1.321], [-1.602, 4.682, 3.286], [-0.008, 3.724, 3.905], [-0.017, 3.706, 0.717], [-1.604, 4.65, 6.583], [-1.613, 4.648, 8.572], [-0.035, 3.713, 9.307], [-0.094, 3.672, 5.849], [3.206, 1.843, 1.32], [3.208, 1.85, 3.286], [4.859, 0.948, 3.895], [4.842, 0.947, 0.698], [3.236, 1.869, 6.57], [3.234, 1.866, 8.563], [4.833, 0.964, 9.288], [4.854, 1.06, 5.855], [1.607, 4.664, 1.298], [1.607, 4.661, 3.291], [3.242, 3.731, 3.882], [3.239, 3.718, 0.703], [1.626, 4.664, 6.667], [1.614, 4.654, 8.831], [3.264, 3.704, 9.292], [3.343, 3.669, 5.844], [0.005, 1.843, 11.87], [0.018, 1.873, 13.822], [1.594, 0.934, 14.533], [1.601, 0.934, 11.185], [-1.614, 4.686, 11.879], [-1.602, 4.682, 13.844], [-0.008, 3.724, 14.463], [-0.017, 3.706, 11.275], [3.206, 1.843, 11.877], [3.208, 1.85, 13.844], [4.859, 0.948, 14.453], [4.842, 0.947, 11.256], [1.607, 4.664, 11.856], [1.607, 4.661, 13.848], [3.242, 3.731, 14.439], [3.239, 3.718, 11.26], [0.0, 1.864, 17.113], [-0.0, 1.864, 19.079], [1.607, 0.936, 19.733], [1.608, 0.936, 16.501], [0.0, 1.864, 22.344], [0.0, 1.864, 24.322], [1.622, 0.928, 24.939], [1.612, 0.933, 21.707], [-1.606, 4.666, 17.124], [-1.612, 4.662, 19.103], [-0.0, 3.72, 19.733], [0.0, 3.72, 16.501], [-1.615, 4.66, 22.331], [-1.616, 4.66, 24.307], [-0.0, 3.737, 24.939], [0.0, 3.726, 21.708], [3.229, 1.854, 17.124], [3.229, 1.862, 19.103], [4.851, 0.936, 19.733], [4.851, 0.936, 16.501], [3.229, 1.865, 22.331], [3.229, 1.866, 24.307], [4.836, 0.928, 24.939], [4.846, 0.933, 21.708], [1.606, 4.666, 17.124], [1.612, 4.662, 19.103], [3.229, 3.729, 19.726], [3.229, 3.729, 16.505], [1.615, 4.66, 22.331], [1.616, 4.66, 24.307], [3.229, 3.729, 24.942], [3.229, 3.729, 21.702], [0.0, 1.864, 27.526], [-0.0, 1.864, 29.492], [1.607, 0.936, 30.146], [1.608, 0.936, 26.914], [-1.606, 4.666, 27.537], [-1.612, 4.662, 29.516], [-0.0, 3.72, 30.146], [0.0, 3.72, 26.914], [3.229, 1.854, 27.537], [3.229, 1.862, 29.516], [4.851, 0.936, 30.146], [4.851, 0.936, 26.914], [1.606, 4.666, 27.537], [1.612, 4.662, 29.516], [3.229, 3.729, 30.139], [3.229, 3.729, 26.918]]}, "superlattice_after_relaxing": {"cell_A": [[6.458, 0.0, 0.0], [-3.229, 5.593, 0.0], [0.0, 0.0, 31.456]], "symbols": ["Mg", "O", "Zn", "O", "Zn", "O", "Zn", "O", "Zn", "O", "Mg", "O", "Zn", "O", "Zn", "O", "Zn", "O", "Zn", "O", "Zn", "O", "Zn", "O", "Zn", "O", "Zn", "O", "Cd", "O", "Zn", "O", "Mg", "O", "Zn", "O", "Zn", "O", "Mg", "O", "Zn", "O", "Zn", "O", "Zn", "O", "Zn", "O", "Mg", "O", "Zn", "O", "Zn", "O", "Zn", "O", "Zn", "O", "Zn", "O", "Zn", "O", "Zn", "O", "Zn", "O", "Zn", "O", "Zn", "O", "Zn", "O", "Zn", "O", "Zn", "O", "Zn", "O", "Zn", "O", "Mg", "O", "Zn", "O", "Zn", "O", "Zn", "O", "Zn", "O", "Zn", "O", "Zn", "O", "Zn", "O"], "positions_A": [[-0.004, 1.859, 1.297], [0.017, 1.892, 3.255], [1.603, 0.95, 3.949], [1.594, 0.942, 0.662], [0.021, 1.895, 6.606], [0.02, 1.885, 8.601], [1.644, 0.948, 9.239], [1.631, 0.953, 5.951], [-1.619, 4.679, 1.3], [-1.595, 4.688, 3.277], [-0.01, 3.734, 3.912], [-0.006, 3.719, 0.69], [-1.586, 4.677, 6.593], [-1.591, 4.674, 8.589], [-0.014, 3.731, 9.313], [-0.081, 3.688, 5.857], [3.214, 1.856, 1.298], [3.221, 1.87, 3.276], [4.864, 0.964, 3.901], [4.844, 0.939, 0.681], [3.252, 1.887, 6.578], [3.255, 1.884, 8.579], [4.859, 0.988, 9.304], [4.871, 1.079, 5.866], [1.6, 4.672, 1.327], [1.607, 4.671, 3.315], [3.252, 3.745, 3.891], [3.216, 3.735, 0.68], [1.639, 4.682, 6.674], [1.636, 4.677, 8.845], [3.286, 3.723, 9.303], [3.361, 3.69, 5.858], [0.03, 1.867, 11.9], [0.024, 1.896, 13.858], [1.621, 0.946, 14.516], [1.624, 0.953, 11.225], [-1.59, 4.692, 11.899], [-1.587, 4.677, 13.873], [0.021, 3.75, 14.488], [0.008, 3.72, 11.288], [3.239, 1.862, 11.899], [3.243, 1.874, 13.873], [4.875, 0.941, 14.488], [4.875, 0.97, 11.275], [1.634, 4.683, 11.856], [1.622, 4.672, 13.847], [3.242, 3.755, 14.484], [3.265, 3.733, 11.274], [0.008, 1.862, 17.106], [-0.007, 1.846, 19.063], [1.604, 0.916, 19.711], [1.612, 0.933, 16.489], [-0.018, 1.84, 22.335], [-0.025, 1.843, 24.311], [1.592, 0.907, 24.94], [1.595, 0.911, 21.688], [-1.59, 4.651, 17.1], [-1.617, 4.641, 19.078], [-0.005, 3.703, 19.719], [0.01, 3.706, 16.448], [-1.634, 4.638, 22.322], [-1.642, 4.64, 24.299], [-0.028, 3.713, 24.938], [-0.018, 3.704, 21.693], [3.244, 1.852, 17.093], [3.225, 1.844, 19.075], [4.842, 0.914, 19.715], [4.868, 0.932, 16.469], [3.21, 1.842, 22.322], [3.202, 1.843, 24.3], [4.812, 0.909, 24.939], [4.828, 0.91, 21.69], [1.609, 4.655, 17.096], [1.607, 4.641, 19.075], [3.223, 3.709, 19.707], [3.238, 3.726, 16.466], [1.597, 4.638, 22.324], [1.588, 4.64, 24.3], [3.201, 3.707, 24.935], [3.211, 3.706, 21.685], [-0.025, 1.851, 27.547], [-0.025, 1.859, 29.51], [1.593, 0.925, 30.148], [1.577, 0.924, 26.917], [-1.631, 4.649, 27.539], [-1.635, 4.65, 29.519], [-0.021, 3.722, 30.167], [-0.024, 3.7, 26.915], [3.205, 1.842, 27.535], [3.208, 1.858, 29.515], [4.82, 0.924, 30.161], [4.831, 0.925, 26.915], [1.582, 4.651, 27.538], [1.59, 4.653, 29.518], [3.205, 3.722, 30.156], [3.204, 3.715, 26.911]]}, "run_times": ["r²SCAN+rVV10 relaxation of a strained layer in VASP, 2 runs (32 atoms): 1,519 to 1,646 s each on 16 vCPUs (AMD EPYC, Intel Xeon).", "r²SCAN and HSE06 levels of a strained layer in VASP, 2 runs (32 atoms): 4,059 to 4,222 s each on 16 vCPUs (AMD EPYC).", "r²SCAN levels of a strained layer, without and with spin–orbit coupling, in VASP, 2 runs (32 atoms): 1,040 to 1,049 s each on 16 vCPUs (AMD EPYC).", "r²SCAN relaxation of the superlattice in VASP, 2 runs (96 atoms): 1,958 to 2,207 s each on 60 vCPUs (AMD EPYC)."]}